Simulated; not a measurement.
{"formula": "CsCaVS4", "space_group": "P2_1/m", "property": "effective masses", "method": {"name": "r²SCAN+rVV10 without spin–orbit coupling or phonons, as the bare bands' conductivity masses, averaged over each edge's carriers at 300 K", "program": "The DFT code and BoltzTraP2 26.3.1", "known_error": "In our tests against HSE06 with spin–orbit coupling, r²SCAN's mean masses were 8% off for the electrons of 12 semiconductors and 13% off for the holes of nine, which were mostly too light."}, "notes": ["A carrier's mass is the harmonic mean over directions.", "The distance to the next band is the least at one k-point, among the states within 0.1 eV of the edge.", "Coordinates of k are in the reciprocal axes of the conventional cell.", "The remaining notes are on the crystal's structure and ground state.", "The gap in r²SCAN+rVV10 is typically 20 to 30% too narrow, by our tests."], "values": {"electron_mass_mₑ": 2.0, "electron_masses_by_direction_mₑ": {"along b": 1.0, "along a": 2.4, "normal to the ab plane": 11}, "electron_density_of_states_mass_mₑ": 2.6, "effective_density_of_conduction_states_at_300_K_per_cm3": 1e+20, "conduction_bottom_at": "Γ", "distance_to_the_next_conduction_band_eV": 0.25, "hole_mass_mₑ": 1.3, "hole_masses_by_direction_mₑ": {"along b": 0.53, "at 2° from a": 2.3, "at 2° from the normal to the ab plane": 24}, "hole_density_of_states_mass_mₑ": 3.1, "effective_density_of_valence_states_at_300_K_per_cm3": 1.4e+20, "valence_top_at": "near k = (0.35, 0, −0.66)", "distance_to_the_next_valence_band_eV": 0.02}, "structure": {"cell": {"a": 6.415, "b": 6.745, "c": 9.404, "beta": 109.28}, "sites": [["Cs", "2e", 0.2219, 0.25, 0.4329], ["Ca", "2e", 0.2744, 0.25, 0.9591], ["V", "2e", 0.7034, 0.25, 0.8297], ["S", "2e", 0.904, 0.25, 0.0595], ["S", "2e", 0.9018, 0.25, 0.686], ["S", "4f", 0.5139, 0.498, 0.2104]], "relaxed_in": "r²SCAN+rVV10", "starting_structure": "a calculated one from the Alexandria database"}, "ground_state": {"method": "r²SCAN+rVV10", "program": "dft", "energy_above_hull_meV_per_atom": 0, "magnetic_order": "none"}, "run_times": {"this_property": ["r²SCAN+rVV10 single point with band energies, 5 runs (14 atoms, 24 k-points): from 10 s (bands at 48 k-points) to 25 s (bands at 320 k-points) on 16 vCPUs (AMD EPYC), summing to 82 s.", "r²SCAN+rVV10 single point with band energies (14 atoms, 24 k-points, bands at 1 k-point): 7 s on 4 vCPUs (AMD EPYC).", "BoltzTraP2, band interpolation and Boltzmann transport (14 atoms, 9 bands, 468 irreducible k-points): 6 s on 4 vCPUs (AMD EPYC).", "Together these used 23 vCPU-minutes."]}}